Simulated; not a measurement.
{"formula": "Na2GdIO6", "space_group": "P2_1/c", "property": "electric field gradients and quadrupole couplings", "method": {"name": "r²SCAN", "program": "dft", "known_error": "In our tests on 74 crystals, none a known magnet or with a U, 83 quadrupole couplings lay typically 10% from the measured ones, but small ones can be far off, and in four salts with nearly degenerate d orbitals Fe's Mössbauer splittings were mostly 1.6 to 3 times too large."}, "notes": ["The gradients are for atoms at rest. Vzz is the tensor's principal value of largest size. A coupling is the size of eQVzz/h, for the isotope's tabulated quadrupole moment Q (Stone, IAEA, INDC(NDS)-0833, 2021). A site's number counts its element's sites in the structure's order.", "Spin–orbit coupling is left out, which can move the gradients at and beside Gd and I. In our tests it moved some heavy elements' by next to nothing, and Bi's in Bi₂Se₃ by over half.", "The gradient at Gd is less sure than the known error says: in our tests on three metals, Gd's was 0.4 to 1.6 times the measured one.", "The gradients are those of the magnetic state, whose order, uneven filling of the orbitals or slight distortion can give a site a gradient or an asymmetry that the structure's symmetry forbids. Where it makes a site's atoms differ, the largest is given. An NQR line leaves out the hyperfine field of that order, which would split it.", "The remaining notes are on the crystal's structure and ground state.", "The gap in r²SCAN is typically 20 to 30% too narrow, by our tests.", "r²SCAN can choose the wrong magnetic order, or give one to a crystal that really has none."], "caution": "Some of these results are doubtful; see the notes after them.", "values": {"sites": {"Na": {"Vzz_1e21_V_per_m2": -0.69, "asymmetry": 0.06, "isotope": "23Na", "quadrupole_coupling_size_MHz": 1.73, "highest_NQR_line_MHz": 0.864}, "Gd": {"Vzz_1e21_V_per_m2": 4.53, "asymmetry": 0.95, "isotope": "155Gd", "quadrupole_coupling_size_MHz": 139, "highest_NQR_line_MHz": 79.4}, "I": {"Vzz_1e21_V_per_m2": -0.51, "asymmetry": 0.84, "Vzz_axis": "at 28° to its shortest bond (to O)", "isotope": "127I", "quadrupole_coupling_size_MHz": 8.5, "highest_NQR_line_MHz": 2.31}, "O1": {"Vzz_1e21_V_per_m2": 14.3, "asymmetry": 0.02, "isotope": "17O", "quadrupole_coupling_size_MHz": 8.84, "highest_NQR_line_MHz": 2.65}, "O2": {"Vzz_1e21_V_per_m2": 14.1, "asymmetry": 0.04, "isotope": "17O", "quadrupole_coupling_size_MHz": 8.71, "highest_NQR_line_MHz": 2.61}, "O3": {"Vzz_1e21_V_per_m2": 14.3, "asymmetry": 0.03, "isotope": "17O", "quadrupole_coupling_size_MHz": 8.87, "highest_NQR_line_MHz": 2.66}}}, "structure": {"cell": {"a": 5.602, "b": 5.728, "c": 9.764, "beta": 124.84}, "sites": [["Na", "4e", 0.2578, 0.0396, 0.7486], ["Gd", "2a", 0, 0, 0], ["I", "2d", 0.5, 0, 0.5], ["O", "4e", 0.1829, 0.0329, 0.276], ["O", "4e", 0.2731, 0.6818, 0.0446], ["O", "4e", 0.3787, 0.2295, 0.0532]], "relaxed_in": "r²SCAN", "starting_structure": "a guess, made by putting other elements into another crystal's structure, and relaxing or resizing it with learned potentials"}, "ground_state": {"method": "r²SCAN", "program": "dft", "energy_above_hull_meV_per_atom": 0, "magnetic_order": "antiferromagnetic", "kind_of_order_is_decided_in_this_method": false}, "notes_on_the_results": {"notes": ["By Löwdin's projections, I's p orbital along the axis of Vzz holds 0.83 electrons, and the two across it 0.82 each on average. These counts move charge from anions to cations, so they compare only between sites with like neighbours, and to about 0.03 electron. In our tests an imbalance of under 0.2 electron followed the gradient poorly.", "Where the asymmetry is near 1, Vzz's sign and axis say little.", "The remaining notes are on the crystal's structure and ground state.", "The magnetic order is undecided, since the lowest states are too close to rank with confidence.", "The gap depends on the order: in r²SCAN and on the same k-points, another state, with a net moment of 7.0 μB per formula unit, has a gap that is 0.16 eV narrower."]}, "run_times": {"this_property": ["r²SCAN single point with electric field gradients (20 atoms, 150 k-points, spin-polarised): 1.9 min on 16 vCPUs (Intel Xeon).", "r²SCAN single point (20 atoms, 150 k-points, spin-polarised): 47 s on 16 vCPUs (AMD EPYC).", "Together these used 44 vCPU-minutes."]}}